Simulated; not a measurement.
{"formula": "Ag3BiS3", "space_group": "R3c", "property": "Seebeck coefficient against doping and temperature", "of": {"carriers": "electrons"}, "method": {"name": "Boltzmann equation at a constant relaxation time, on HSE06's bands with spin–orbit coupling, as our own script fitted them to its levels and r²SCAN's", "program": "The DFT code and BoltzTraP2 26.3.1", "known_error": "In our tests on 16 doped crystals with gaps under 1 eV in r²SCAN, it missed 66 measured coefficients by 20 μV/K in the median, and nine in ten by under 70."}, "notes": ["BoltzTraP2 interpolated the bands from 163 k-points that symmetry leaves distinct, and misses further points near the edges by about 2 meV.", "Each mass is that of one parabolic band with as many electrons and the same conductivity or Seebeck coefficient.", "The values without an axis are for grains of all orientations side by side.", "While one sign of carrier conducts, the coefficient depends on how the relaxation time changes with energy, and not on its length. The second set of values has scattering in proportion to the density of states, which in doped crystals missed measurements by more, nearly always falling short, and sometimes had the wrong sign.", "The highest power factor is sought among the dopings of 10¹⁷ to 10²¹ per cm³ that give the coefficient the carriers' own sign, and leave the Fermi level within 0.5 eV of the gap.", "Doping only moves the Fermi level in the static crystal's bands, which is crude at 10²¹ per cm³. Phonon drag and polarons are left out, and whether the crystal can be so doped or so heated isn't calculated.", "The remaining notes are on the crystal's structure and ground state.", "r²SCAN puts Cu's and Ag's filled d levels too high, so such a compound's gap is typically 0.6 to 1.1 eV too narrow, and can close.", "With spin–orbit coupling a gap in r²SCAN is usually too narrow, so it needn't be nearer the real one than the gap without."], "caution": "Some of these results are doubtful; see the notes after them.", "structure": {"cell": {"a": 11.272, "c": 8.706}, "sites": [["Ag", "18b", 0.0329, 0.4004, 0], ["Bi", "6a", 0, 0, 0.1533], ["S", "18b", 0.2253, 0.1202, 0.4959]], "relaxed_in": "r²SCAN", "starting_structure": "a calculated one, made by putting other elements into a structure from the Materials Project or the Crystallography Open Database and relaxing it with the learned potential PET-OMat"}, "values": {"net_doping_per_cm3": [1e+18, 1e+19, 1e+20, 1e+21], "seebeck_coefficient_microvolt_per_K": {"300 K": [-527, -330, -147, -40], "600 K": [-617, -419, -227, -74], "900 K": [-666, -471, -276, -102]}, "seebeck_coefficient_with_scattering_by_density_of_states_microvolt_per_K": {"300 K": [-469, -274, -102, -8], "600 K": [-557, -360, -169, -27], "900 K": [-594, -412, -217, -50]}, "seebeck_coefficient_by_axis_microvolt_per_K": {"a": {"300 K": [-519, -322, -137, -19], "600 K": [-597, -399, -205, -47], "900 K": [-640, -447, -251, -78]}, "c": {"300 K": [-544, -347, -166, -57], "600 K": [-646, -449, -257, -94], "900 K": [-696, -499, -303, -119]}}, "conductivity_over_relaxation_time_1e18_per_ohm_m_s": {"300 K": [0.043, 0.43, 4.0, 23], "600 K": [0.034, 0.33, 3.2, 21], "900 K": [0.027, 0.26, 2.5, 18]}, "conductivity_over_relaxation_time_by_axis_1e18_per_ohm_m_s": {"a": {"300 K": [0.044, 0.43, 3.8, 15], "600 K": [0.03, 0.3, 2.8, 14], "900 K": [0.022, 0.21, 2.0, 12]}, "c": {"300 K": [0.043, 0.43, 4.2, 38], "600 K": [0.04, 0.4, 4.0, 35], "900 K": [0.036, 0.36, 3.6, 31]}}, "undoped_seebeck_coefficient_microvolt_per_K": {"900 K": 232}, "undoped_seebeck_coefficient_with_scattering_by_density_of_states_microvolt_per_K": {"900 K": 631}, "undoped_seebeck_coefficient_by_axis_microvolt_per_K": {"a": {"900 K": 388}, "c": {"900 K": -164}}, "undoped_conductivity_over_relaxation_time_1e18_per_ohm_m_s": {"900 K": 0.0024}, "undoped_conductivity_over_relaxation_time_by_axis_1e18_per_ohm_m_s": {"a": {"900 K": 0.0026}, "c": {"900 K": 0.0021}}, "undoped_carriers_of_each_sign_per_cm3": {"900 K": 3.1e+16}, "fermi_level_above_the_conduction_band_bottom_eV": {"300 K": [-0.1, -0.03, 0.04, 0.21], "600 K": [-0.25, -0.13, 0.0, 0.19], "900 K": [-0.44, -0.26, -0.07, 0.17]}, "conductivity_mass_in_electron_masses": {"300 K": [0.65, 0.65, 0.71, 1.2], "600 K": [0.84, 0.84, 0.89, 1.4], "900 K": [1.1, 1.1, 1.1, 1.5]}, "seebeck_mass_in_electron_masses": {"300 K": [1.3, 1.3, 1.3, 1.3], "600 K": [1.3, 1.3, 1.3, 1.3], "900 K": [1.3, 1.3, 1.3, 1.2]}, "highest_power_factor_over_relaxation_time_1e10_W_per_m_K2_s": {"300 K": 8.6, "600 K": 18, "900 K": 25}, "doping_at_that_power_factor_per_cm3": {"300 K": 9e+19, "600 K": 2e+20, "900 K": 4e+20}, "seebeck_coefficient_at_that_power_factor_microvolt_per_K": {"300 K": -158, "600 K": -163, "900 K": -175}, "gap_of_these_bands_eV": 1.28}, "ground_state": {"method": "r²SCAN", "program": "dft", "energy_above_hull_meV_per_atom": 16, "magnetic_order": "none"}, "notes_on_the_results": {"notes": ["The bands are r²SCAN's, corrected by a fit to HSE06's own levels at 36 k-points. Near the edges the fit misses a point that is left out of it by about 4 meV, on average.", "The bands have a gap of 1.28 eV, against a gap of 0.79 eV in r²SCAN with spin–orbit coupling.", "Within 0.3 eV of their bottom, the conduction bands have minima at a point near k = (0.5, 0, 0.1) (6 valleys, in one spin–orbit branch) and at a point near k = (0, 1, 0.05) (2 valleys, in one spin–orbit branch, 0.20 eV higher). Here k is in the reciprocal axes of the conventional cell. Valleys with a barrier of under 15 meV between them count as one. Where the coupling parts the spins, a valley that is named for a point may lie beside it.", "At 900 K and light doping, the undoped crystal's own electrons and holes shrink the second set's values, which then hang on the gap.", "The undoped values hang on the gap, and the coefficient above all on the assumption that electrons and holes have the same relaxation time. At 900 K they hold only for a perfect crystal, since a real one's defects can outnumber so few carriers. At 300 and 600 K the gap is too wide for the sums to give them.", "The remaining notes are on the crystal's structure and ground state.", "The crystal's relaxation moved far from the starting structure.", "Another structure of this formula, one built by analogy with a form of Ag₃SbS₃, in space group P2_1/c, lies 11 meV per atom below the crystal."]}, "run_times": {"this_property": ["r²SCAN+SOC single point with band energies, 6 runs (14 atoms, 28 k-points): from 13 s (bands at 6 k-points) to 57 s (bands at 54 k-points) on 16 vCPUs (AMD EPYC), summing to 3.3 min.", "Gaussian-process model of a hybrid's correction to the bands, 3 runs: 1 to 2 s each on 4 vCPUs (Intel Xeon), summing to 4 s.", "HSE06+SOC single point with band energies, 5 runs (14 atoms, 3×3×3 k-mesh, bands at 6 k-points, light settings): 3.0 to 5.0 min each on 32 vCPUs, summing to 18 min.", "BoltzTraP2, band interpolation and Boltzmann transport (14 atoms, 14 bands, 163 irreducible k-points): 4 s on 4 vCPUs (Intel Xeon).", "BoltzTraP2, band interpolation and search for valleys (14 atoms, 14 bands, 163 irreducible k-points): 2 s on 4 vCPUs (Intel Xeon).", "Together these used 10 vCPU-hours."]}}